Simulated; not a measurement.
{"molecule": "HfHF2", "what": "How difluorohydridohafnium ionises, takes up an electron and breaks into ions, in the gas", "formula": "HF2Hf", "about": "Each species is calculated as one molecule in vacuum, in its lowest form found. Molecules are chosen to fill series, and some have never been made.", "series": ["The ions of MHF2, in the gas", "The ions of HfF2X, in the gas", "The ions of HfHX2, in the gas", "The ions of HfHₙF2, in the gas", "The ions of HfH₃₋ₙFₙ, in the gas", "The ions of HfHFₙ, in the gas", "Ions by the loss of H from MHF2, in the gas", "Ions by the loss of X from HfF2X, in the gas", "Ions by the loss of H from HfHX2, in the gas", "Ions by the loss of H from HfH₃₋ₙFₙ, in the gas", "Ions by the loss of H from HfHFₙ, in the gas", "Ions by the loss of F from MHF2, in the gas", "Ions by the loss of F from HfF2X, in the gas", "Ions by the loss of X from HfHX2, in the gas", "Ions by the loss of F from HfHₙF2, in the gas", "Ions by the loss of F from HfH₃₋ₙFₙ, in the gas", "Ions by the loss of F from HfHFₙ, in the gas"], "method": {"program": "PySCF 2.15.1, with density fitting. Our own code converges most of its orbitals, by direct minimisation, moves the atoms, and does some of its sums in a faster order.", "structures": "Relaxed in ωB97X-D3(BJ) and def2-TZVP (def2-SVP on C and H past 12 atoms), with core potentials beyond Kr, and with diffuse s and p functions for an anion. Differences of its forces gave the harmonic vibrations. Hirshfeld's charges and spins rest on spherical, spin-restricted Hartree–Fock atoms in their ground configurations, with fractional fillings.", "search": "A neutral's shapes, conformers and spins were searched with the learned potential OrbMol-v2, and then with DFT. Each ion was relaxed in its likely spins, first in def2-SVP, from the neutral's structure, from forms that the potential proposed and, with up to 8 atoms, from stretched and bent ones. It's the lowest form that any start reached, even if its bonds changed. Other isomers weren't searched for, and may lie lower.", "energies": "Differences of single points on those structures, with all electrons and scalar relativity (X2C), in x2c-TZVPPall with diffuse s, p and d functions (on H, x2c-TZVPall with a diffuse s). Each electronic state is the lowest found in ωB97X-D3(BJ), and the other methods start from it. Open shells are unrestricted, and so is a singlet where that was found to lower it. The main method is ωB97M-V, whose VV10 term is added after convergence, and B2GP-PLYP is a double hybrid. Each species has the spin that is lowest in ωB97M-V, unless all three other functionals put another lower. PBE0, and r²SCAN more so, tend to spread a hole or an extra electron too widely, which makes such ions too stable. An anion counts only if it holds its electron, in ωB97M-V and at its own structure, since the energy of one that doesn't depends on the basis.", "CCSD(T)": "On BHandHLYP's determinant of the same state, in x2c-QZVPPall with diffuse s to f functions (on H, x2c-TZVPPall with diffuse s and p). The empty orbitals are cut to the natural ones with fillings over about 10⁻⁴, and MP2 adds the rest. The valence is correlated, with the outer core of groups 1 to 12 and the filled d shell of groups 13 and 14. It isn't extrapolated to a complete basis.", "shared_terms": "Every method's value includes the same spin–orbit shift, from two-component X2C with Boettger's screening, in a split-valence basis, with 30% exact and 70% non-collinear Slater exchange, whose spin part is scaled where a transition metal's spin would otherwise change. In tests that scaling itself lowered a state by up to 0.14 eV (2% of an ionisation energy), and which states had it isn't recorded. The shift can also miss much of a degenerate level's lowering, which matters most in small radicals of heavy metals. Adiabatic values and thresholds are for 0 K, with the same unscaled zero-point energies. Vertical ones have none. An affinity is positive where the anion lies below the neutral.", "neutrals_whose_search_was_refined_in_PBE0-D3(BJ)_in_dft": ["HfF2"]}, "checks_against_measurements": ["On 24 measured vertical ionisation energies of transition metals' compounds (d⁰ and d¹⁰ halides and oxides, metallocenes and two carbonyls), ωB97M-V is off by a mean of 0.22 eV (2.3%), which passes the limit of 5% that was set beforehand, as do its trends. It had no case like this one, so this counts as unchecked.", "On 23 measured adiabatic ionisation energies of transition metals' compounds (small oxides, carbonyls, Cp compounds and three monofluorides), ωB97M-V is off by a mean of 0.22 eV (2.9%), which passes the limit of 5% that was set beforehand, as do its trends. It had no case like this one, so this counts as unchecked.", "On 36 measured adiabatic electron affinities of transition metals' compounds (mostly oxides and carbonyls, with only two halides), ωB97M-V is off by a mean of 0.20 eV (9.8%), which passes the limit of 12% that was set beforehand, as do its trends. It had no case like this one, so this counts as unchecked.", "On 14 measured vertical detachment energies (two thirds of them of metal halides' closed-shell anions), ωB97M-V is off by a mean of 0.13 eV (2.7%), but that is too few to judge. It gave no value for 1 more. Its mean signed error is -2.0%, and its largest is 0.22 eV. Its differences between related molecules are 17% off, and 5 of the 5 that are clearly not zero have the right sign. The other methods' mean errors are PBE0-D3(BJ) 11.1% on 14, r²SCAN-D4 15.0% on 14, B2GP-PLYP-D3(BJ) 5.4% on 14, CCSD(T) 1.2% on 14.", "On 16 measured thresholds of dissociative ionisation (of halomethanes, three hydrides and three carbonyls), ωB97M-V is off by a mean of 0.25 eV (2.1%), which passes the limit of 3% that was set beforehand, as do its trends. It had no case like this one, so this counts as unchecked.", "Vertical affinities and the other thresholds have no check of their own."], "check_of_the_search": "120 of these molecules, of up to 25 atoms, were drawn at random and calculated again from other starts, with twice the search. Of 63 main-group ones, 59 kept their ionisation energies and adiabatic affinity within 0.05 eV (about 0.5% of an ionisation energy), and in 1 a value changed by over 0.2 eV or only one search found the ion. Of 57 with a transition metal, 54 kept their ionisation energies and adiabatic affinity within 0.05 eV (about 0.5% of an ionisation energy), and in none a value changed by over 0.2 eV or only one search found the ion.", "check_in_a_second_code": "Psi4 1.11 repeated ωB97M-V's single points for 56 small molecules drawn at random, from its own first guess and with no search for the electronic state. Of 99 adiabatic ionisation energies and affinities, 88 agree within 0.02 eV (about 0.2% of an ionisation energy, or 1% of an affinity), and 9 differ by over 0.1 eV. In 8 of those Psi4's total energies are the higher, as they would be if it stopped in a higher state. The median difference is 0.3 meV. ", "doubts": ["Some of these results are doubtful; see the notes after them."], "ionisation": {"vertical_ionisation_energy": {"eV": {"ωB97M-V": 8.11, "PBE0-D3(BJ)": 8.22, "r²SCAN-D4": 8.3, "B2GP-PLYP-D3(BJ)": 8.15, "CCSD(T)": 8.1}, "agreement": "They agree on its sign, and span 0.20 eV (2% of ωB97M-V's).", "of_which_eV": {"spin–orbit": 0.02}}, "adiabatic_ionisation_energy": {"eV": {"ωB97M-V": 7.66, "PBE0-D3(BJ)": 7.7, "r²SCAN-D4": 7.72, "B2GP-PLYP-D3(BJ)": 7.69, "CCSD(T)": 7.68}, "agreement": "They agree on its sign, and span 0.06 eV (1% of ωB97M-V's).", "of_which_eV": {"zero-point": 0.05, "spin–orbit": -0.03}}, "the_ion's_relaxation_from_the_neutral's_structure_in_ωB97M-V_eV": -0.47, "the_orbital_that_is_emptied_in_ωB97M-V": {"percent_on": {"Hf 5d": 58, "Hf 6s": 34, "beyond the free atoms' filled and partly filled shells": 7}, "rms_radius_Å": 1.6, "without_that_electron_it_is_a": "singlet"}}, "attachment": {"vertical_electron_affinity": {"eV": {"ωB97M-V": 0.84, "PBE0-D3(BJ)": 0.8, "r²SCAN-D4": 0.74, "B2GP-PLYP-D3(BJ)": 0.86, "CCSD(T)": 0.97}, "agreement": "They agree on its sign, and span 0.23 eV (27% of ωB97M-V's).", "of_which_eV": {"spin–orbit": 0.01}}, "adiabatic_electron_affinity": {"eV": {"ωB97M-V": 0.86, "PBE0-D3(BJ)": 0.79, "r²SCAN-D4": 0.73, "B2GP-PLYP-D3(BJ)": 0.88, "CCSD(T)": 1.0}, "agreement": "They agree on its sign, and span 0.27 eV (31% of ωB97M-V's).", "of_which_eV": {"zero-point": 0.03, "spin–orbit": 0.0}}, "anion's_vertical_detachment_energy": {"eV": {"ωB97M-V": 0.93, "PBE0-D3(BJ)": 0.88, "r²SCAN-D4": 0.82, "B2GP-PLYP-D3(BJ)": 0.94, "CCSD(T)": 1.05}, "agreement": "They agree on its sign, and span 0.23 eV (25% of ωB97M-V's).", "of_which_eV": {"spin–orbit": 0.02}}, "the_ion's_relaxation_from_the_neutral's_structure_in_ωB97M-V_eV": 0.0, "the_extra_electron's_orbital_in_the_relaxed_anion_in_ωB97M-V": {"percent_on": {"Hf 5d": 48, "Hf 6s": 44, "beyond the free atoms' filled and partly filled shells": 6}, "rms_radius_Å": 2.1, "without_that_electron_it_is_a": "doublet"}}, "breaking": {"a_threshold_is": "The least energy that an electron has to bring, for two parts at rest in their lowest forms. An ion can appear later than that, since no barrier or rate of breaking is calculated, and attachment happens only at the molecule's resonances, which aren't calculated either. A negative threshold means that the step gives out energy. To break a bond into neutrals or an ion pair, an electron usually has to excite the molecule first, which can take several eV more than the energy given. Only the breaks that are listed were calculated, and another, such as one within a ligand or the loss of H2 or HX, may need less.", "breaks": [{"parts": [{"species": "HfF2", "name": "hafnium difluoride", "spins": {"HfF2": "singlet", "HfF2⁺": "doublet", "HfF2⁻": "doublet"}, "in_ωB97M-V_eV": {"adiabatic ionisation energy": 7.78, "adiabatic electron affinity": 0.79}}, {"species": "H", "name": "hydrogen atom", "spins": {"H": "doublet", "H⁺": "singlet", "H⁻": "singlet"}, "in_ωB97M-V_eV": {"adiabatic ionisation energy": 13.45, "adiabatic electron affinity": 0.76}}], "thresholds": [{"bond dissociation energy at 0 K": "HfHF2 → HfF2 + H", "eV": {"ωB97M-V": 2.89, "PBE0-D3(BJ)": 3.04, "r²SCAN-D4": 3.13, "B2GP-PLYP-D3(BJ)": 2.89, "CCSD(T)": 2.8}, "agreement": "They agree on its sign, and span 0.33 eV (11% of ωB97M-V's).", "of_which_eV": {"zero-point": -0.14, "spin–orbit": -0.04}}, {"dissociative ionisation": "e⁻ + HfHF2 → HfF2⁺ + H + 2 e⁻", "eV": {"ωB97M-V": 10.67, "PBE0-D3(BJ)": 10.56, "r²SCAN-D4": 10.62, "B2GP-PLYP-D3(BJ)": 10.57, "CCSD(T)": 10.66}, "agreement": "They agree on its sign, and span 0.11 eV (1% of ωB97M-V's).", "of_which_eV": {"zero-point": -0.12, "spin–orbit": -0.01}, "dissociation_energy_of_HfHF2⁺_into_these_in_ωB97M-V_eV": 3.01}, {"dissociative ionisation": "e⁻ + HfHF2 → HfF2 + H⁺ + 2 e⁻", "eV": {"ωB97M-V": 16.34, "PBE0-D3(BJ)": 16.68, "r²SCAN-D4": 16.74, "B2GP-PLYP-D3(BJ)": 16.47, "CCSD(T)": 16.4}, "agreement": "They agree on its sign, and span 0.40 eV (2% of ωB97M-V's).", "of_which_eV": {"zero-point": -0.14, "spin–orbit": -0.04}, "dissociation_energy_of_HfHF2⁺_into_these_in_ωB97M-V_eV": 8.69}, {"dissociative attachment": "e⁻ + HfHF2 → HfF2⁻ + H", "eV": {"ωB97M-V": 2.1, "PBE0-D3(BJ)": 2.13, "r²SCAN-D4": 2.28, "B2GP-PLYP-D3(BJ)": 2.06, "CCSD(T)": 2.03}, "agreement": "They agree on its sign, and span 0.25 eV (12% of ωB97M-V's).", "of_which_eV": {"zero-point": -0.16, "spin–orbit": -0.07}, "dissociation_energy_of_HfHF2⁻_into_these_in_ωB97M-V_eV": 2.96}, {"dissociative attachment": "e⁻ + HfHF2 → HfF2 + H⁻", "eV": {"ωB97M-V": 2.13, "PBE0-D3(BJ)": 2.46, "r²SCAN-D4": 2.45, "B2GP-PLYP-D3(BJ)": 2.38, "CCSD(T)": 2.08}, "agreement": "They agree on its sign, and span 0.38 eV (18% of ωB97M-V's).", "of_which_eV": {"zero-point": -0.14, "spin–orbit": -0.04}, "dissociation_energy_of_HfHF2⁻_into_these_in_ωB97M-V_eV": 2.99}, {"ion pair": "e⁻ + HfHF2 → HfF2⁺ + H⁻ + e⁻", "eV": {"ωB97M-V": 9.91, "PBE0-D3(BJ)": 9.98, "r²SCAN-D4": 9.94, "B2GP-PLYP-D3(BJ)": 10.07, "CCSD(T)": 9.94}, "agreement": "They agree on its sign, and span 0.16 eV (2% of ωB97M-V's).", "of_which_eV": {"zero-point": -0.12, "spin–orbit": -0.01}}]}, {"parts": [{"species": "HfHF", "name": "fluorohydridohafnium", "spins": {"HfHF": "singlet", "HfHF⁺": "doublet", "HfHF⁻": "doublet"}, "in_ωB97M-V_eV": {"adiabatic ionisation energy": 7.22, "adiabatic electron affinity": 0.66}}, {"species": "F", "name": "fluorine atom", "spins": {"F": "doublet", "F⁺": "triplet", "F⁻": "singlet"}, "in_ωB97M-V_eV": {"adiabatic ionisation energy": 17.43, "adiabatic electron affinity": 3.34}}], "thresholds": [{"bond dissociation energy at 0 K": "HfHF2 → HfHF + F", "eV": {"ωB97M-V": 6.96, "PBE0-D3(BJ)": 6.97, "r²SCAN-D4": 7.17, "B2GP-PLYP-D3(BJ)": 7.1, "CCSD(T)": 6.96}, "agreement": "They agree on its sign, and span 0.21 eV (3% of ωB97M-V's).", "of_which_eV": {"zero-point": -0.06, "spin–orbit": 0.0}}, {"dissociative ionisation": "e⁻ + HfHF2 → HfHF⁺ + F + 2 e⁻", "eV": {"ωB97M-V": 14.17, "PBE0-D3(BJ)": 14.09, "r²SCAN-D4": 14.28, "B2GP-PLYP-D3(BJ)": 14.19, "CCSD(T)": 14.22}, "agreement": "They agree on its sign, and span 0.19 eV (1% of ωB97M-V's).", "of_which_eV": {"zero-point": -0.03, "spin–orbit": -0.01}, "dissociation_energy_of_HfHF2⁺_into_these_in_ωB97M-V_eV": 6.52}, {"dissociative ionisation": "e⁻ + HfHF2 → HfHF + F⁺ + 2 e⁻", "eV": {"ωB97M-V": 24.39, "PBE0-D3(BJ)": 24.4, "r²SCAN-D4": 24.7, "B2GP-PLYP-D3(BJ)": 24.47, "CCSD(T)": 24.29}, "agreement": "They agree on its sign, and span 0.41 eV (2% of ωB97M-V's).", "of_which_eV": {"zero-point": -0.06, "spin–orbit": 0.0}, "dissociation_energy_of_HfHF2⁺_into_these_in_ωB97M-V_eV": 16.73}, {"dissociative attachment": "e⁻ + HfHF2 → HfHF⁻ + F", "eV": {"ωB97M-V": 6.3, "PBE0-D3(BJ)": 6.26, "r²SCAN-D4": 6.47, "B2GP-PLYP-D3(BJ)": 6.42, "CCSD(T)": 6.23}, "agreement": "They agree on its sign, and span 0.24 eV (4% of ωB97M-V's).", "of_which_eV": {"zero-point": -0.09, "spin–orbit": -0.05}, "dissociation_energy_of_HfHF2⁻_into_these_in_ωB97M-V_eV": 7.15}, {"dissociative attachment": "e⁻ + HfHF2 → HfHF + F⁻", "eV": {"ωB97M-V": 3.62, "PBE0-D3(BJ)": 3.75, "r²SCAN-D4": 3.89, "B2GP-PLYP-D3(BJ)": 3.75, "CCSD(T)": 3.62}, "agreement": "They agree on its sign, and span 0.27 eV (7% of ωB97M-V's).", "of_which_eV": {"zero-point": -0.06, "spin–orbit": 0.0}, "dissociation_energy_of_HfHF2⁻_into_these_in_ωB97M-V_eV": 4.48}, {"ion pair": "e⁻ + HfHF2 → HfHF⁺ + F⁻ + e⁻", "eV": {"ωB97M-V": 10.84, "PBE0-D3(BJ)": 10.87, "r²SCAN-D4": 11.0, "B2GP-PLYP-D3(BJ)": 10.84, "CCSD(T)": 10.87}, "agreement": "They agree on its sign, and span 0.16 eV (1% of ωB97M-V's).", "of_which_eV": {"zero-point": -0.03, "spin–orbit": 0.0}}]}], "notes": ["In ωB97M-V the lowest dissociative ionisation here is e⁻ + HfHF2 → HfF2⁺ + H + 2 e⁻, at 10.67 eV. It's the lowest in the other methods too.", "In ωB97M-V the lowest dissociative attachment here is e⁻ + HfHF2 → HfF2⁻ + H, at 2.10 eV. It's the lowest in the other methods too."]}, "structures": [{"species": "HfHF2", "spin": "doublet", "⟨S²⟩_in_ωB97M-V": 0.75, "starts_relaxed": {"by the learned potential": 16, "by DFT": 5}, "in_ωB97X-D3(BJ)": {"parts": [{"part": "Hf", "count": 1, "Hirshfeld_charge_e": 0.75, "Hirshfeld_spin": 0.96}, {"part": "H", "count": 1, "distances_Å": {"Hf–H": 1.872}, "Hirshfeld_charge_e": -0.19, "Hirshfeld_spin": 0.02}, {"part": "F", "count": 2, "distances_Å": {"Hf–F": 1.909}, "Hirshfeld_charge_e": -0.28, "Hirshfeld_spin": 0.01}], "angles_degrees": {"F–Hf–F": [124], "F–Hf–H": [118]}, "zero_point_energy_eV": 0.225, "harmonic_wavenumbers_cm⁻¹": "27 143 501 644 661 1655", "atoms_Å": "Hf 0.000 0.000 0.000; H 0.417 -1.821 0.122; F -1.749 0.476 -0.600; F 1.334 1.260 0.527"}}, {"species": "HfHF2⁺", "spin": "singlet", "spins_relaxed": ["singlet", "triplet"], "starts_relaxed": {"by the learned potential": 40, "by DFT": 10}, "in_ωB97X-D3(BJ)": {"parts": [{"part": "Hf", "count": 1, "Hirshfeld_charge_e": 1.43}, {"part": "H", "count": 1, "distances_Å": {"Hf–H": 1.795}, "Hirshfeld_charge_e": -0.09}, {"part": "F", "count": 2, "distances_Å": {"Hf–F": 1.836}, "Hirshfeld_charge_e": -0.17}], "angles_degrees": {"F–Hf–F": [109], "F–Hf–H": [104]}, "zero_point_energy_eV": 0.279, "harmonic_wavenumbers_cm⁻¹": "165 390 564 742 756 1889", "atoms_Å": "Hf 0.000 0.000 0.000; H -1.103 1.382 0.312; F -1.141 -1.415 -0.265; F 0.873 -0.227 1.600"}}, {"species": "HfHF2⁻", "spin": "singlet", "spins_relaxed": ["singlet", "triplet"], "electronic_energies_of_other_low_spins_over_this_one_eV": {"triplet": {"ωB97M-V": 0.58, "PBE0-D3(BJ)": 0.41, "r²SCAN-D4": 0.35, "B2GP-PLYP-D3(BJ)": 0.64}}, "starts_relaxed": {"by the learned potential": 40, "by DFT": 16}, "in_ωB97X-D3(BJ)": {"parts": [{"part": "Hf", "count": 1, "Hirshfeld_charge_e": -0.05}, {"part": "H", "count": 1, "distances_Å": {"Hf–H": 1.929}, "Hirshfeld_charge_e": -0.26}, {"part": "F", "count": 2, "distances_Å": {"Hf–F": 1.946}, "Hirshfeld_charge_e": -0.35}], "angles_degrees": {"F–Hf–F": [123], "F–Hf–H": [118]}, "zero_point_energy_eV": 0.194, "harmonic_wavenumbers_cm⁻¹": "104 174 339 570 572 1369", "atoms_Å": "Hf 0.000 0.000 0.000; H 0.450 -1.873 0.095; F -1.765 0.498 -0.648; F 1.340 1.293 0.562"}}], "notes_on_the_results": {"doubts": ["In ωB97M-V, HfHF is a mixture of spins (⟨S²⟩ is 0.15, against 0.00 for a pure singlet), and no energy is corrected for that."]}, "run_times": ["search over shapes, conformers and spins, with the learned potential OrbMol-v2, 2 runs (3 to 4 atoms): 11 to 18 s each on 4 vCPUs (AMD EPYC).", "ωB97X-D3(BJ) relaxations of a neutral species, with its vibrations, and its single points in four functionals and with spin–orbit coupling, and its ions at that structure, its Hartree–Fock orbitals and its dipole in small fields, in PySCF, 5 runs (1 to 4 atoms): 6 to 363 s each on 4 vCPUs (AMD EPYC).", "CCSD(T) in a quadruple-zeta basis, in PySCF, 9 runs (3 to 4 atoms): 60 to 410 s each on 8 vCPUs (AMD EPYC, Intel Xeon).", "search over the ions' shapes, conformers and spins, with the learned potential OrbMol-v2, 3 runs (3 to 4 atoms): 18 to 21 s each on 4 vCPUs (AMD EPYC).", "ωB97X-D3(BJ) relaxations of a cation, with its vibrations, and its single points in four functionals and with spin–orbit coupling, in PySCF, 5 runs (1 to 4 atoms): 4 to 287 s each on 4 vCPUs (AMD EPYC).", "ωB97X-D3(BJ) relaxations of an anion, with its vibrations, and its single points in four functionals and with spin–orbit coupling, in PySCF, 5 runs (1 to 4 atoms): 4 to 363 s each on 4 vCPUs (AMD EPYC, Intel Xeon).", "CCSD(T) in a quadruple-zeta basis, in PySCF, 9 runs (1 to 3 atoms): 4 to 275 s each on 4 vCPUs (AMD EPYC, Intel Xeon)."]}